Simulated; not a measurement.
{"formula": "SrMgAg2Au4", "space_group": "R-3m", "property": "electric field gradients and quadrupole couplings", "method": {"name": "r²SCAN", "program": "dft", "known_error": "These runs use's own PAW data, which differ from the ground state's."}, "notes": ["The gradients are for atoms at rest. Vzz is the tensor's principal value of largest size. A coupling is the size of eQVzz/h, for the isotope's tabulated quadrupole moment Q (Stone, IAEA, INDC(NDS)-0833, 2021). A site's number counts its element's sites in the structure's order.", "Spin–orbit coupling is left out, which can move the gradients at and beside Au. In our tests it moved some heavy elements' by next to nothing, and Bi's in Bi₂Se₃ by over half."], "caution": "Some of these results are doubtful; see the notes after them.", "structure": {"cell": {"a": 4.668, "c": 26.431}, "sites": [["Sr", "3a", 0, 0, 0], ["Mg", "3b", 0, 0, 0.5], ["Ag", "6c", 0, 0, 0.2399], ["Au", "6c", 0, 0, 0.1283], ["Au", "6c", 0, 0, 0.3994]], "relaxed_in": "r²SCAN", "starting_structure": "a calculated one from the Alexandria database"}, "values": {"sites": {"Sr": {"Vzz_1e21_V_per_m2": -2.38, "asymmetry": 0.0, "isotope": "87Sr", "quadrupole_coupling_size_MHz": 17.6, "highest_NQR_line_MHz": 2.93}, "Mg": {"Vzz_1e21_V_per_m2": -0.4, "asymmetry": 0.0, "isotope": "25Mg", "quadrupole_coupling_size_MHz": 1.92, "highest_NQR_line_MHz": 0.575}, "Ag": {"Vzz_1e21_V_per_m2": 5.16, "asymmetry": 0.0}, "Au1": {"Vzz_1e21_V_per_m2": 3.69, "asymmetry": 0.0, "Vzz_axis": "along c (towards a neighbouring Ag)", "isotope": "197Au", "quadrupole_coupling_size_MHz": 48.8, "highest_NQR_line_MHz": 24.4}, "Au2": {"Vzz_1e21_V_per_m2": 16.6, "asymmetry": 0.0, "Vzz_axis": "along c (towards a neighbouring Mg)", "isotope": "197Au", "quadrupole_coupling_size_MHz": 220, "highest_NQR_line_MHz": 110}}}, "ground_state": {"method": "r²SCAN", "program": "dft", "energy_above_hull_meV_per_atom": 97, "magnetic_order": "none"}, "notes_on_the_results": {"notes": ["By Löwdin's projections in the DFT code, Au1's d orbitals hold 9.82 electrons, and dxy + dx²−y² − (dxz + dyz)/2 − dz² is 0.00, with z along the axis of Vzz; Au2's d orbitals hold 9.78 electrons, and dxy + dx²−y² − (dxz + dyz)/2 − dz² is −0.01, with z along the axis of Vzz. These counts move charge from anions to cations, so they compare only between sites with like neighbours, and to about 0.03 electron. A positive imbalance makes Vzz more positive, but uneven p orbitals, which aren't counted, often outweigh it.", "The gradient at Au1 and Au2 is less sure than the known error says. Those of linear gold(I) were 11 to 38% too small, and those of square-planar gold(III) up to 1.9 mm/s off, most of all where the measured one is near zero.", "At Sr, Mg and Ag, a coarser mesh of k-points may change the gradient by up to a quarter, or by 0.04 × 10²¹ V/m² where it is small."]}, "run_times": {"this_property": ["r²SCAN single point with electric field gradients (8 atoms, 2,916 k-points): 3.0 min on 4 vCPUs (Intel Xeon).", "r²SCAN single point with electric field gradients on a coarser k-mesh as a check (8 atoms, 1,323 k-points): 1.8 min on 4 vCPUs (Intel Xeon).", "r²SCAN single point (8 atoms, 578 k-points): 34 s on 4 vCPUs (Intel Xeon).", "Together these used 22 vCPU-minutes."]}}